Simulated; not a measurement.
{"formula": "V2O5", "space_group": "P2_1/c", "property": "refractive index and optical absorption", "method": {"name": "r²SCAN+rVV10 by independent particles, moved to HSE06's gap, without excitons, local fields, phonons or spin–orbit coupling", "program": "dft", "known_error": "In our tests on 54 crystals with direct gaps over 1.2 eV, it missed the refractive index measured below the gap by 3% on average, while Abbe numbers were about a quarter too high, and absorption near the edge was often only half the measured."}, "notes": ["The onsets share the error of HSE06's gap. In our tests on 25 oxides of early transition metals to which it gave 2 to 4 eV, HSE06 missed the measured gap, mostly an edge of absorption, by 0.4 eV on average, and was usually too wide.", "Coordinates of k are in the reciprocal axes of the conventional cell.", "The remaining notes are on the crystal's structure and ground state.", "In our tests on thirteen oxides of pentavalent V, the gap in r²SCAN was from 13% narrower than the measured one to 30% wider, and more often wider."], "caution": "The crystal's structure or ground state is in some doubt; see the notes after the results.", "values": {"refractive_index_at_long_wavelengths": 2.35, "electronic_permittivity": 5.52, "refractive_index_at_589_nm": 2.49, "refractive_index_at_589_nm_by_polarisation": {"along b": 2.41, "at 52° from c": 2.46, "at 29° from a": 2.59}, "birefringence_at_long_wavelengths": 0.173, "birefringence_at_589_nm": 0.172, "abbe_number": 12, "onset_of_direct_absorption_at_1_per_μm_eV": 3.24, "onset_above_band_gap_eV": 0.12, "onset_of_direct_absorption_at_10_per_μm_eV": 3.46, "direct_absorption_at_589_nm_per_μm": 0, "efficiency_of_an_ideal_solar_cell_0.5_μm_thick_by_direct_absorption_percent": 2.5}, "measured": ["Measured on V2O5 (Pmmn): electronic permittivity 4.", "Measured on V2O5 (Pmmn): refractive index 2.42."], "structure": {"cell": {"a": 9.756, "b": 5.182, "c": 7.327, "beta": 112.77}, "sites": [["V", "4e", 0.1111, 0.041, 0.2915], ["V", "4e", 0.3798, 0.7073, 0.2112], ["O", "4e", 0.0444, 0.1425, 0.7226], ["O", "4e", 0.1828, 0.5704, 0.6378], ["O", "4e", 0.2398, 0.479, 1.0226], ["O", "4e", 0.3621, -0.1183, 0.9107], ["O", "4e", 0.4727, 0.479, 0.7888]], "relaxed_in": "r²SCAN+rVV10", "starting_structure": "a calculated one from the Materials Project"}, "ground_state": {"method": "r²SCAN+rVV10", "program": "dft", "energy_above_hull_meV_per_atom": 39, "magnetic_order": "none"}, "notes_on_the_results": {"notes": ["Every transition is moved up by 1.06 eV, which makes the least direct gap 3.23 eV, as in HSE06. The band gap in HSE06 is 3.11 eV, and without phonons nothing is absorbed between the two.", "The transition across r²SCAN+rVV10's least direct gap, at a point near k = (0.08, 0, 0.41), is weak: its Kane energy 2|p|²/m is 0.14 eV, as a mean over polarisations. That is summed over the 2 transitions within about 0.03 eV of the lowest. The first transition at that point whose mean Kane energy is 1 eV or more lies 1.33 eV higher.", "Some polarisation reaches 1 per μm at 3.23 eV, and at 3.39 eV all of them do, a spread of 0.16 eV. The first polarisation lies along b and the last nearly perpendicular to the ab plane, 90° apart.", "Up to 10 eV, the mean ε₂, smoothed, has peaks of 8.9 at 5.1 eV and 5.6 at 8.5 eV.", "Sunlight (AM1.5G) offers 1.3 mA/cm² above the band gap of 3.11 eV, of which a film 500 nm thick on a mirror, with no reflection at its front, absorbs 1.0 by direct transitions. With only the radiative loss of a perfect absorber with that gap, a film's efficiency would be 2.5%.", "The remaining notes are on the crystal's structure and ground state.", "The crystal's relaxation moved far from the starting structure.", "The crystal's strongest bonds, judged by their lengths, formed layers before its relaxation, and now form a three-dimensional network.", "The crystal lies 39 meV per atom above another structure of this formula, one from our own calculations in space group P4/n.", "Another structure of this formula, a measured one (COD 2020756) in space group Pmmn, lies 26 meV per atom below the crystal."]}, "run_times": {"this_property": ["HSE06 single point with band energies (28 atoms, 36 k-points, bands at 6 k-points): 58 s on 16 vCPUs (AMD EPYC).", "r²SCAN+rVV10 single point with independent-particle optics, 2 runs (28 atoms, 50 k-points): 21 s (1 k-point for the optics, 79 empty bands) and 5.0 min (117 empty bands) on 16 vCPUs (AMD EPYC).", "Together these used 1.7 vCPU-hours."]}}